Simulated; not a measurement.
{"formula": "K3AlS3", "space_group": "C2/m", "property": "spin–orbit splittings at the band edges", "method": {"name": "r²SCAN with spin–orbit coupling", "program": "dft", "known_error": "In our tests on 11 semiconductors with no atom heavier than tellurium, r²SCAN's split-off energies were typically 5% under the measured ones (in Carrier and Wei, arXiv:cond-mat/0403409), while its gaps are usually too narrow, and its spin splittings have had only one test against measurement (Sakano et al., arXiv:1205.3005)."}, "notes": ["The bands, and so the gap, were made self-consistent with spin–orbit coupling, with no atom moved.", "The crystal has an inversion, which with time reversal keeps every level twofold, so no band's spins are split.", "Coordinates of k are in the reciprocal axes of the conventional cell.", "The remaining notes are on the crystal's structure and ground state.", "The gap in r²SCAN+rVV10 is typically 20 to 30% too narrow, by our tests."], "caution": "The crystal's structure or ground state is in some doubt; see the notes after the results.", "structure": {"cell": {"a": 8.397, "b": 12.754, "c": 7.454, "beta": 102.19}, "sites": [["K", "4g", 0, 0.1796, 0], ["K", "4h", 0, 0.2527, 0.5], ["K", "4i", 0.39, 0, 0.1439], ["Al", "4i", 0.1662, 0, 0.6473], ["S", "4i", 0.1041, 0, 0.33], ["S", "8j", 0.2076, 0.3564, 0.2281]], "relaxed_in": "r²SCAN+rVV10", "starting_structure": "a calculated one, made by putting other elements into a structure from the Materials Project or the Crystallography Open Database and relaxing it with the learned potential PET-OMat"}, "values": {"r²SCAN_gap_without_the_coupling_eV": 3.51, "r²SCAN_gap_with_the_coupling_eV": 3.51, "valence_top_at": "zone-boundary point k = (0, 1, 0)", "conduction_bottom_at": "Γ", "valence_spin_splitting_meV": 0, "valence_spin_splitting_coefficient_α_eV_Å": 0, "conduction_spin_splitting_meV": 0, "conduction_spin_splitting_coefficient_α_eV_Å": 0}, "ground_state": {"method": "r²SCAN+rVV10", "program": "dft", "energy_above_hull_meV_per_atom": 0, "magnetic_order": "none"}, "notes_on_the_results": {"notes": ["Without the coupling, neither edge is a threefold level that lies clear of the other bands, so no split-off energy is given.", "The remaining notes are on the crystal's structure and ground state.", "Learned potentials relaxed some other structures of this formula and put them higher, and DFT didn't calculate them, so one may still be lower."]}, "run_times": {"this_property": ["r²SCAN single point (14 atoms, 3×3×3 k-mesh): 18 s on 4 vCPUs (Intel Xeon).", "r²SCAN single point (14 atoms, 5×5×5 k-mesh): 6 s on 16 vCPUs (Intel Xeon).", "r²SCAN single point with band energies (14 atoms, 3×3×3 k-mesh, bands at 76 k-points): 7 s on 16 vCPUs (AMD EPYC).", "r²SCAN single point with band energies (14 atoms, 3×3×3 k-mesh, bands at 25 k-points): 18 s on 4 vCPUs (Intel Xeon).", "r²SCAN+SOC single point with band energies (14 atoms, 3×3×3 k-mesh, with a search for the band edges over many further k-points): 15 s on 16 vCPUs (Intel Xeon).", "Together these used 9.9 vCPU-minutes."]}}